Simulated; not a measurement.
{"formula": "MnNi15Sb4", "space_group": "P4/mmm", "property": "relaxed structure and formation energy", "method": {"name": "r²SCAN", "program": "dft", "known_error": "On magnetic metals in our tests, it missed measured formation enthalpies by 0.08 eV per atom and volumes by 2% on average. Its competing phases and elements may have used any of our builds. Put on one zero, their energies agreed within 0.13 meV per atom in nine of ten, but about one magnetic run in fifty ended in another state."}, "notes": ["A learned potential took the relaxation's first steps, and DFT finished it. No distortion of lower symmetry was looked for, except any that an order of spins or orbitals brings, so the crystal may be unstable against one.", "The values with spin–orbit coupling rest on a further run, with no atom moved and the spins started along c. All the others leave it out.", "The hull is built from a list of measured and predicted phases of these elements, in the same method. Most of those were relaxed by a learned potential and then loosely by DFT, which in a few left the potential's cell as it was.", "In our tests the cohesive energies of 22 transition metals missed by 0.4 eV per atom on average, and a compound carries its elements' errors in proportion.", "The states at the Fermi level are averaged over about 0.1 eV.", "A label such as Ni1 counts that element's sites, in the structure's order.", "Our list of phases has no other structure of this formula, so none was compared.", "r²SCAN can give a metal moments that are too large, or that the real one lacks, and can choose the wrong order."], "caution": "Some of these results are doubtful; see the notes after them.", "values": {"formation_energy_eV_per_atom": -0.112, "energy_above_hull_meV_per_atom": 31, "cohesive_energy_eV_per_atom": 4.27, "band_gap_eV": 0.0, "states_at_fermi_level_per_eV_per_atom": 0.69, "unenhanced_sommerfeld_coefficient_mJ_per_K2_per_mol_of_atoms": 1.62, "density_g_per_cm3": 9.59, "volume_Å3_per_atom": 12.31, "magnetic_order": "ferromagnetic", "kind_of_order_is_decided_in_this_method": false, "net_moment_μB_per_formula_unit": 6.76, "formation_energy_with_spin_orbit_eV_per_atom": -0.109, "band_gap_with_spin_orbit_eV": 0.0, "states_at_fermi_level_with_spin_orbit_per_eV_per_atom": 0.7, "dimensions_of_bonding": 3, "is_polar": false, "nearest_neighbours_Å": {"Mn–Ni": 2.51, "Ni–Ni": 2.51, "Ni–Sb": 2.59}, "neighbours": {"Mn": "12 Ni (8 at 2.51 and 4 at 2.60 Å) [cuboctahedron]", "Ni1": "8 Ni at 2.51 Å and 4 Mn at 2.60 Å [cuboctahedron]", "Ni2, Ni3, Ni4 and Ni6": "8 Ni at 2.58 to 2.64 Å and 4 Sb at 2.60 to 2.63 Å [cuboctahedron]", "Ni5": "2 Mn at 2.51 Å, 8 Ni (2 at 2.51, 4 at 2.60 and 2 at 2.64 Å) and 2 Sb at 2.59 Å [cuboctahedron]", "Sb1 and Sb2": "12 Ni at 2.59 to 2.63 Å [cuboctahedron]"}, "shortest_distances_of_other_pairs_Å": {"Mn–Sb": 3.53, "Mn–Mn": 3.68, "Sb–Sb": 3.68}, "lowest_mixture_of_other_formulas": [{"formula": "NiSb", "space_group": "P6_3/mmc", "share_of_atoms": 0.4, "formation_energy_eV_per_atom": -0.255, "structure_is_from": "the Materials Project"}, {"formula": "Ni", "share_of_atoms": 0.4}, {"formula": "MnNi3", "space_group": "Pm-3m", "share_of_atoms": 0.2, "formation_energy_eV_per_atom": -0.203, "structure_is_from": "the Materials Project"}], "energy_above_that_mixture_meV_per_atom": 31}, "structure": {"cell": {"a": 3.676, "c": 18.223}, "sites": [["Mn", "1a", 0, 0, 0], ["Ni", "1c", 0.5, 0.5, 0], ["Ni", "2e", 0, 0.5, 0.5], ["Ni", "2h", 0.5, 0.5, 0.1978], ["Ni", "2h", 0.5, 0.5, 0.3988], ["Ni", "4i", 0, 0.5, 0.0936], ["Ni", "4i", 0, 0.5, 0.2972], ["Sb", "2g", 0, 0, 0.1937], ["Sb", "2g", 0, 0, 0.398]], "relaxed_in": "r²SCAN", "before_relaxation": {"source": "a calculated one from the Alexandria database", "space_group": "P4/mmm", "cell": {"a": 3.716, "c": 18.343}, "sites": [["Mn", "1a", 0, 0, 0], ["Ni", "1c", 0.5, 0.5, 0], ["Ni", "2e", 0, 0.5, 0.5], ["Ni", "2h", 0.5, 0.5, 0.1975], ["Ni", "2h", 0.5, 0.5, 0.3987], ["Ni", "4i", 0, 0.5, 0.0928], ["Ni", "4i", 0, 0.5, 0.2966], ["Sb", "2g", 0, 0, 0.1921], ["Sb", "2g", 0, 0, 0.3976]]}}, "notes_on_the_results": {"notes": ["The formation energy is relative to antiferromagnetic δ-Mn (lower in r²SCAN than its usual form), ferromagnetic fcc Ni and rhombohedral Sb.", "The relaxed crystal is itself among the listed phases, one from Alexandria.", "The magnetic order is undecided, since the lowest states are too close to rank with confidence."]}, "run_times": {"relaxation_and_ground_state": ["The learned potential PET-OMat, first guess at the structure, which DFT may not use (20 atoms): 9 s on 4 vCPUs (Intel Xeon).", "r²SCAN single point, 3 runs (20 atoms, spin-polarised): from 40 s (36 k-points) to 72 s (128 k-points, light settings) on 4 vCPUs (Intel Xeon), summing to 2.6 min.", "r²SCAN single point, 11 runs (spin-polarised): from 16 s (20 atoms, 196 k-points, light settings) to 9.1 min (80 atoms, 32 k-points, light settings) on 16 vCPUs, summing to 20 min.", "r²SCAN relaxation (20 atoms, 144 k-points, spin-polarised, 4 steps): 22 s on 16 vCPUs (Intel Xeon).", "r²SCAN single point with band energies (20 atoms, 900 k-points, bands at 124 k-points, spin-polarised): 64 s on 16 vCPUs (AMD EPYC).", "r²SCAN single point with density of states (20 atoms, 98 k-points, 784-point k-mesh for the density of states, spin-polarised): 51 s on 16 vCPUs (Intel Xeon).", "r²SCAN+SOC single point with density of states (20 atoms, 98 k-points, 784-point k-mesh for the density of states): 3.5 min on 16 vCPUs (Intel Xeon).", "Together these used 7.1 vCPU-hours."]}}